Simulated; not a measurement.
{"formula": "Ca2Pd3Ge", "space_group": "R-3m", "property": "plasma frequency and Fermi velocity", "method": {"name": "r²SCAN", "program": "The DFT code and BoltzTraP2 26.3.1", "known_error": "In our tests on 28 metals, its plasma frequencies missed the measured ones by 13% in the median and were mostly too high, most of all in the magnets Fe and FeSn, at 1.7 and 2.6 times the measured."}, "notes": ["BoltzTraP2 interpolated the bands from 518 irreducible k-points. The sums over the Fermi surface are at 300 K, without spin–orbit coupling. The plasma frequency is Drude's, unscreened. All electrons are taken to have one mean free path λ, which isn't calculated. Correlations that make electrons heavier are left out."], "structure": {"cell": {"a": 5.605, "c": 12.356}, "sites": [["Ca", "6c", 0, 0, 0.3717], ["Pd", "9d", 0.5, 0, 0.5], ["Ge", "3a", 0, 0, 0]], "relaxed_in": "r²SCAN", "starting_structure": "a calculated one from the Materials Project"}, "values": {"plasma_frequency_eV": 4.2, "rms_fermi_velocity_1e5_m_per_s": 6.84, "resistivity_times_mean_free_path_1e-16_ohm_m2": 20.5, "lowest_plasma_frequency_eV": 3.48, "highest_plasma_frequency_eV": 5.37, "resistivity_times_mean_free_path_along_best_axis_1e-16_ohm_m2": 13.6, "resistivity_times_mean_free_path_along_worst_axis_1e-16_ohm_m2": 27.6}, "ground_state": {"method": "r²SCAN", "program": "dft", "energy_above_hull_meV_per_atom": 0, "magnetic_order": "none"}, "notes_on_the_results": {"notes": ["The plasma frequency is 3.48 eV in the ab plane and 5.37 along c, with a root mean square of 4.20.", "The resistivity times λ is 27.6 × 10⁻¹⁶ Ω m² in the ab plane and 13.6 along c, with a harmonic mean of 20.5."]}, "run_times": {"this_property": ["r²SCAN single point with band energies, 2 runs (6 atoms, 500 k-points): 14 s (bands at 77 k-points) and 21 s (bands at 231 k-points) on 4 vCPUs (Intel Xeon).", "r²SCAN single point with band energies, 3 runs (6 atoms, 500 k-points): from 8 s (bands at 518 k-points) to 12 s (bands at 320 k-points) on 16 vCPUs (AMD EPYC), summing to 31 s.", "BoltzTraP2, band interpolation and Boltzmann transport, 3 runs (6 atoms, 4 bands): from 6 s (231 irreducible k-points) to 8 s (77 irreducible k-points) on 4 vCPUs (Intel Xeon), summing to 21 s.", "Together these used 12 vCPU-minutes."]}}